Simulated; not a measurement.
{"formula": "Ni7Cu", "space_group": "Fm-3m", "property": "magnetic moments under pressure", "method": {"name": "r²SCAN, from cells of slightly less and more volume with the shape and atoms relaxed, at 0 K", "program": "dft", "known_error": "In our tests of r²SCAN on three strongly magnetic metals, the net moment's fall with pressure was within 12% of the measured one in two of them, but three times too small in YFe₂, and in 29 crystals whose d ln m/d ln V was 1 or more, another meta-GGA found no magnetic order in half, and typically differed by a factor of two in the rest."}, "notes": ["The remaining notes are on the crystal's structure and ground state.", "r²SCAN can give a metal moments that are too large, or that the real one lacks, and can choose the wrong order."], "values": {"log_moment_slope_with_log_volume": 0.77, "hydrostatic_bulk_modulus_GPa": 214}, "structure": {"cell": {"a": 6.974}, "sites": [["Ni", "4a", 0, 0, 0], ["Ni", "24d", 0, 0.25, 0.25], ["Cu", "4b", 0.5, 0.5, 0.5]], "relaxed_in": "r²SCAN", "starting_structure": "a calculated one from the Alexandria database"}, "ground_state": {"method": "r²SCAN", "program": "dft", "energy_above_hull_meV_per_atom": 28, "magnetic_order": "ferromagnetic"}, "notes_on_the_results": {"notes": ["With 2% less and more volume (steps of 0.02 in ln V), and the shape and atoms relaxed, in the same magnetic order, the pressure changes by +4.48 and −4.07 GPa, which is a bulk modulus of 214 GPa.", "The integral of the spin density's size, which is 0.73 μB per atom, changes by −1.63% when squeezed and by +1.46% when stretched, so d ln m/d ln V is 0.77. The net moment changes by −0.060 and +0.049 μB per formula unit."]}, "run_times": {"this_property": ["r²SCAN relaxation in a fixed cell, 3 runs (8 atoms, 1,024 k-points, spin-polarised, 1 step): 5 to 9 s each on 16 vCPUs (AMD EPYC), summing to 20 s."]}}